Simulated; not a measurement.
{"material": "amorphous Fe₆₃P₁₅Ta₁₄Nb₈", "nominal_atomic_percent": {"Fe": 63.0, "Nb": 8.0, "P": 15.0, "Ta": 14.0}, "how_its_cells_were_made": "The learned potential PET-OMat-S 1.0 cooled 4 melts of about 100 atoms (starting temperature 2000 to 2300 K) at 22 to 25 K/ps, with its pressure corrected to DFT's, to 45% of their starting temperature, and then to 300 K in a few ps. VASP, in r²SCAN at one k-point, with collinear spin from a ferromagnetic start, then relaxed each glass's atoms and volume at 0 K. So fast a quench leaves more disorder than a real glass has, and the composition may really crystallise or unmix.", "cell": "Number 3 of 4. One cell's values scatter about the glass's.", "atoms_in_the_cell": {"Fe": 62, "Nb": 8, "P": 14, "Ta": 14}, "structure": {"method": "A learned potential's quench, relaxed in r²SCAN by VASP.", "cubic_cell_side_angstrom": 10.883, "positions_angstrom": {"Fe": [[7.83, 3.24, 4.95], [7.93, 0.4, 4.1], [6.77, 3.28, 9.31], [3.44, 5.04, 3.36], [9.62, 5.86, 9.81], [6.45, 1.4, 6.09], [5.36, 5.67, 1.46], [3.2, 7.63, 1.97], [6.35, 9.16, 3.24], [8.28, 7.83, 9.9], [4.6, 1.28, 1.32], [3.49, 10.01, 8.36], [1.56, 8.6, 3.83], [4.92, 10.33, 10.37], [4.0, 9.22, 4.05], [8.72, 1.12, 10.67], [5.85, 10.34, 7.7], [10.01, 7.14, 1.26], [0.9, 0.97, 2.67], [4.43, 8.79, 6.58], [8.18, 8.74, 5.0], [0.07, 8.01, 10.01], [3.97, 0.3, 5.88], [0.65, 3.38, 7.4], [6.68, 3.22, 0.88], [5.41, 5.31, 4.77], [1.05, 9.77, 8.69], [5.08, 8.17, 9.09], [9.33, 5.44, 3.15], [5.21, 2.97, 4.64], [4.67, 3.44, 2.28], [10.24, 1.69, 8.85], [1.76, 5.32, 9.64], [0.98, 3.55, 3.11], [5.93, 7.69, 5.1], [3.27, 7.09, 5.05], [0.53, 9.08, 1.81], [5.03, 6.5, 6.96], [10.1, 7.45, 4.29], [8.79, 3.49, 10.45], [5.18, 0.5, 3.65], [2.71, 10.56, 1.85], [8.82, 3.1, 2.2], [9.5, 10.12, 8.89], [3.1, 1.0, 10.27], [7.22, 10.06, 9.64], [1.55, 2.83, 10.07], [6.91, 4.46, 3.13], [7.15, 6.83, 3.11], [9.56, 0.38, 2.07], [2.92, 3.6, 8.22], [2.71, 4.89, 1.12], [0.1, 5.76, 7.63], [3.07, 2.17, 3.79], [2.36, 2.47, 1.41], [8.3, 10.53, 6.7], [6.24, 8.07, 0.61], [3.94, 6.58, 10.65], [7.75, 1.38, 8.3], [9.33, 1.8, 6.21], [9.21, 9.58, 0.28], [10.64, 2.25, 0.87]], "Nb": [[10.39, 4.32, 5.17], [10.38, 10.31, 4.52], [2.39, 7.28, 7.93], [10.16, 8.31, 6.99], [5.68, 3.95, 7.07], [2.46, 4.58, 5.58], [0.63, 0.15, 10.83], [4.86, 1.54, 8.32]], "P": [[6.62, 2.16, 3.0], [4.76, 9.65, 1.68], [6.2, 10.04, 5.4], [1.48, 6.87, 0.67], [8.68, 6.43, 7.93], [4.04, 5.5, 8.67], [2.34, 10.83, 4.12], [10.68, 3.99, 9.33], [3.6, 2.49, 6.31], [10.73, 0.03, 6.98], [4.85, 6.99, 3.29], [6.25, 1.38, 10.38], [1.0, 6.81, 5.73], [9.95, 1.96, 3.93]], "Ta": [[8.71, 8.82, 2.56], [7.16, 8.26, 7.4], [8.69, 3.9, 7.65], [1.14, 1.77, 5.4], [7.83, 5.89, 5.62], [1.16, 6.17, 3.21], [4.33, 3.67, 10.46], [6.54, 5.77, 9.33], [1.87, 9.48, 6.2], [0.01, 4.71, 0.93], [1.98, 1.16, 7.98], [7.96, 5.62, 0.93], [7.01, 0.1, 1.49], [2.68, 8.9, 10.57]]}}, "density": {"method": "The volume that VASP's r²SCAN gave after the learned potential's quench.", "known_error": "Against 31 measured amorphous metals it was 3% high on average, and its root-mean-square error in a change was 9%.", "g_per_cm3": 9.24}}